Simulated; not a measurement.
{"material": "amorphous Sc₀.₇Si₀.₃O₁.₄₁N₀.₁₆ on GaN", "family": "amorphous insulators on GaN and silicon carbide", "design": {"channel": "GaN", "host": "Sc", "guest": "Si", "share": 0.3, "nitrogen": 0.1}, "what": "band alignment of amorphous Sc₀.₇Si₀.₃O₁.₄₁N₀.₁₆ on GaN(0001)", "method": "The line-up is the mean of 10 stacks in r²SCAN, and the insulator's edges are the median of 6 vibrating cells in dielectric-dependent PBE0. All were quenched with the learned potential PET-MAD. The channel's edges are HSE06's, with spin–orbit coupling. The code is our DFT code, but for the channel's lattice and spin–orbit shift and the permittivity, which are VASP's. The interfaces are abrupt, with no interlayer. A stack has a gap if r²SCAN gives it over 0.3 eV at its one k-point. The others are averaged in, and the barriers are unsound if they are the majority. VASP is version 6.6.1, in our patched build r9 for the channel, and our patched build r10 for the permittivity. Stacks and cells of the glass are tested by their structures, with limits of our own, and those that fail are left out of the means. A stack fails if no chain of bonds leads through its insulator, if it holds a molecule of N₂, or if it partly crystallised. A cell of the glass fails for either of the last two reasons, and also counts as partly crystallised if neighbouring cations' bond-order vectors q₆ overlap by over 0.5 on average. One with a bond between two anions is also run in r²SCAN on 2×2×2 k-points, and fails unless it has a gap of at least 0.5 eV there. Any that fail several tests are counted under only one. The method's own check against measurements was made without these tests. PET-MAD gives forces in two ways, as the gradient of its energy and by a quicker direct prediction, which needn't agree with it. The glass alone was quenched with the gradient. The stacks, and the glasses in the method's own check against measurements, were quenched with the direct forces. On average, the middles of the stacks' films are 89% as dense as the glass. The optical permittivity is from r²SCAN in VASP.", "check_against_measurements": {"summary": "Barriers for holes were compared with 18 photoemission values from three groups, mostly of simple oxides on GaN. A change of insulator within one group's values was 0.63 eV off, against 1.03 eV for predicting no change, but among the metal oxides alone it was hardly better than predicting no change. Barriers for electrons failed the same check (1.6 eV off, no better than no change), and oxynitrides, the interface's own dipole and the other properties are unchecked.", "properties": {"barrier for holes": {"bar": "missed, with an error in a change of 0.63 eV, where 0.5 was allowed and predicting no change gives 1.03", "least_change_taken_as_resolved": "0.65 eV"}}, "failed": {"barrier for electrons": "an error in a change of 1.63 eV, against a bar of 0.50 and 1.60 for predicting no change"}}, "known_limit": "Against 12 measured cases on GaN and SiC, ten of this method's conduction edges were within about 0.8 eV, as often high as low. MgO's was about 3 eV too low, and that of an oxide of Al and Ti 1.5 eV too high. So a change in the barrier for electrons between insulators was no better than predicting none.", "caveats": ["By our own rule, a cell is partly crystallised if its cations' strongest Bragg peak is over half a perfect crystal's. Glassy ones have 0.15 to 0.4 of it, and some lie between.", "The hybrid's gaps of these glasses can miss those of real films by about 2 eV either way. Silica's is 9.9 eV against a measured 8.9 (Afanas'ev and Stesmans, 2000), and MgO's barriers on GaN are 2.3 eV for holes and 0.1 for electrons, against a measured 1.2 and 2.8 (Supardan and colleagues, 2019)."], "percent_of_stacks_with_a_gap": 100.0, "channel_gap_ev": 3.154, "values": {"electron_barrier_ev": 2.162, "hole_barrier_ev": 0.39, "insulator_gap_ev": 5.706, "density_g_cm3": 3.335, "optical_permittivity": 3.757}, "standard_errors_of_sampling": {"electron_barrier_ev": 0.165, "hole_barrier_ev": 0.137, "insulator_gap_ev": 0.179, "density_g_cm3": 0.02, "optical_permittivity": 0.02}, "tests_of_the_structures": {"stacks": {"calculated": 10, "passed": 10}, "cells_of_the_glass": {"calculated": 6, "passed": 6}}, "definitions": "The barrier for holes is the channel's valence edge less the insulator's, and that for electrons is the insulator's conduction edge less the channel's. By our own rule, the glass's valence edge passes over one filled level for every 20 anions, which in oxides usually puts it 0.2 to 0.7 eV under the highest, and with nitrogen can put it further. Its conduction edge passes over up to as many empty levels that are spread over fewer than ten atoms.", "run_times": ["r²SCAN and HSE06 on the channel's crystal in our DFT code (4 atoms): 11 s on 16 vCPUs (Intel Xeon).", "melt and quench of the insulator on the channel with PET-MAD, 10 runs (295 atoms): 1,313 to 1,963 s each on 16 vCPUs (AMD EPYC).", "r²SCAN relaxation of the stack in our DFT code, 10 runs (385 atoms): 329 to 1,426 s each on 16 vCPUs (AMD EPYC, Intel Xeon).", "melt, quench and vibrations of the glass with PET-MAD, on its energy's gradient, 6 runs (113 atoms): 3,252 to 3,648 s each on 4 vCPUs (AMD EPYC).", "r²SCAN relaxation of the glass in our DFT code, 6 runs (113 atoms): 219 to 878 s each on 16 vCPUs (AMD EPYC, Intel Xeon).", "levels of the glass in our DFT code, once with HSE06 and twice with dielectric-dependent PBE0, 6 runs (113 atoms): 248 to 478 s each on 16 vCPUs (AMD EPYC, Intel Xeon)."]}